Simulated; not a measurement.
{"formula": "Cs2HgGaI3", "space_group": "Immm", "property": "orbital make-up of the electronic states", "method": {"name": "r²SCAN+rVV10, with Löwdin's projections of the states", "program": "our DFT code", "known_error": "In our tests on 61 crystals, our DFT code and VASP agreed within 0.05 eV on a centre and 1 point on a share nine times in ten, but another choice of orbitals often changes a share by 10 to 60% of itself, and typically moves a centre by 0.1 eV, or by 0.3 for an early metal's d and 0.7 for a metal's p."}, "notes": ["Our DFT code projects the states on free atoms' orbitals, made orthogonal by Löwdin's method, and our own script averages over energy, so counts and shares are approximate.", "A shell's centre is the mean energy of the middle 80% of its filled states, over all its element's atoms, and its marks are the means around their 10% and 90% points. Its count includes its share of the bonds, so a formally empty shell has one too.", "Energies are from the Fermi level, and states are counted down to −17 eV. A shell may have gaps between its marks, so its centre is a mean and needn't be a level. Weight in a distant band can pull a mark far out, and the centre too.", "Densities of states are of both spins, and are converged to about 5%, except beside narrow peaks and in dips. Those at the Fermi level are averaged over about 0.1 eV, so beside a steep edge they take in its tail.", "The empty d shell of Cs isn't projected on, though those of Ca, Sr and Ba are. So the other atoms' figures take in part of that weight, and can read up to about a fifth higher than they would beside one of those three.", "The rest of the states lies in shells that aren't named, such as most elements' outer s, or in no orbital, as between the atoms. Most metals' empty p shells aren't projected on, so their neighbours' counts and shares take in part of that weight.", "These states are calculated without spin–orbit coupling, which would split Cs 5p, Hg 5d and I 5p."], "caution": "The crystal's structure or ground state is in some doubt; see the notes after the results.", "structure": {"cell": {"a": 5.099, "b": 6.079, "c": 19.787}, "sites": [["Cs", "4i", 0, 0, 0.3522], ["Hg", "2b", 0, 0.5, 0.5], ["Ga", "2a", 0, 0, 0], ["I", "2d", 0.5, 0, 0.5], ["I", "4i", 0, 0, 0.1606]], "relaxed_in": "r²SCAN+rVV10", "starting_structure": "a calculated one from the Alexandria database"}, "values": {"filled_shells": {"Cs 5p": {"electrons_per_atom": 6.0, "centre_eV": -9.4, "lower_mark_eV": -9.5, "upper_mark_eV": -9.3}, "Hg 5d": {"electrons_per_atom": 9.9, "centre_eV": -7.65, "lower_mark_eV": -8.4, "upper_mark_eV": -7.3}, "Ga 4s": {"electrons_per_atom": 1.7, "centre_eV": -5.74, "lower_mark_eV": -9.2, "upper_mark_eV": -1.3}, "Ga 4p": {"electrons_per_atom": 2.0, "centre_eV": null, "lower_mark_eV": null, "upper_mark_eV": -0.9}, "I 5p": {"electrons_per_atom": 5.6, "centre_eV": -2.95, "lower_mark_eV": -4.2, "upper_mark_eV": -2.3}}, "states_at_the_fermi_level_per_eV_per_atom": 0.016, "mean_states_per_eV_per_atom_in_ranges_from_the_fermi_level": {"−1.5 to 0 eV": 0.1, "−0.3 to 0 eV": 0.021, "0 to 0.3 eV": 0.026, "0 to 1.5 eV": 0.08}, "shares_at_the_fermi_level_percent": {"Ga 4p": 37, "Ga 4s": 26, "I 5p": 11, "Hg 5d": 2, "the rest": 24}, "states_at_the_fermi_level_per_eV_per_atom_of_its_element": {"Hg 5d": 0.002, "Ga 4s": 0.029, "Ga 4p": 0.04, "I 5p": 0.004}}, "ground_state": {"method": "r²SCAN+rVV10", "program": "our DFT code", "energy_above_hull_meV_per_atom": 73, "magnetic_order": "none"}, "notes_on_the_results": {"notes": ["Part of Ga 4p lies far down, among the s bands, which pull its lower mark down to −11.0 eV, and can pull its centre too, which comes out at −4.10 eV, so neither is given as a value.", "Within 1.5 eV of the Fermi level the density of states, per eV and atom and averaged over about 0.1 eV, is highest (0.26) at the upper end of that range. Within 1.5 eV of the Fermi level it is lowest (0.014) at −0.05 eV.", "The remaining notes are on the crystal's structure and ground state.", "The ground state's bands, in r²SCAN+rVV10, touch or overlap only slightly, and that functional can close a real gap."]}, "run_times": {"this_property": ["Our DFT code, r²SCAN+rVV10 single point with density of states (7 atoms, 7×7×7 k-mesh, 13×13×13 k-mesh for the density of states): 60 s on 16 vCPUs (Intel Xeon)."]}}